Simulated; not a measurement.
{"formula": "Bi3AsTe6", "space_group": "R3m", "property": "vacancy", "of": {"defect": "Te vacancy", "charge": 0}, "method": {"name": "r²SCAN+rVV10 supercell, relaxed in a fixed cell", "program": "dft", "known_error": "In 25 pure metals the vacancy's energy was 0.3 eV from the measured one on average and up to 1.1 eV off, and five vacancies other than O's in compounds with a gap were 0.2 to 1.1 eV too low; no alloy or metallic compound was checked, and of magnetic compounds only two oxides, whose O vacancies were 0.3 and 0.9 eV too high."}, "notes": ["Only the neutral defect was calculated, though in a crystal with a gap a charged one may cost less.", "An element's sites are numbered in the order in which the structure lists them.", "The values leave out spin–orbit coupling.", "The remaining notes are on the crystal's structure and ground state.", "Without spin–orbit coupling, the gap in r²SCAN+rVV10 of a compound of Pb, Bi or Po can be far wider than the real one, as it is in PbTe and Bi₂Te₃.", "With spin–orbit coupling a gap in r²SCAN+rVV10 is usually too narrow, so it needn't be nearer the real one than the gap without."], "values": {"formation_energy_with_its_atom_put_in_its_element_eV": null, "element_as": null, "change_of_net_moment_muB": null}, "structure": {"cell": {"a": 4.304, "c": 62.139}, "sites": [["Bi", "3a", 0, 0, 0], ["Bi", "3a", 0, 0, 0.1056], ["Bi", "3a", 0, 0, 0.506], ["As", "3a", 0, 0, 0.6049], ["Te", "3a", 0, 0, 0.2009], ["Te", "3a", 0, 0, 0.2998], ["Te", "3a", 0, 0, 0.4107], ["Te", "3a", 0, 0, 0.6952], ["Te", "3a", 0, 0, 0.8058], ["Te", "3a", 0, 0, 0.9148]], "relaxed_in": "r²SCAN+rVV10", "starting_structure": "a calculated one, made by putting other elements into a structure from the Materials Project or the Crystallography Open Database and relaxing it with the learned potential PET-OMat"}, "ground_state": {"method": "r²SCAN+rVV10", "program": "dft", "energy_above_hull_meV_per_atom": 21, "magnetic_order": "none"}, "notes_on_the_results": {"notes": ["Its energy isn't settled. Of the 54 atoms over 5.2 Å away, it moves 1 by more than the 0.5 Å that is allowed. The largest such move is As's 0.51 Å, so the supercell may be too small for it, or the crystal unstable. In a supercell of 70 atoms that repeats every 11.4 Å, the calculation gave 0.99 eV for the vacancy on Te6, against trigonal Te (space group P3_121). The vacancy is set against the supercell relaxed without it, which lies 0.03 eV under the undistorted crystal. A lone vacancy's energy in this crystal may be very different, so nothing here counts as a value. A learned potential (PET-OMat) gave DFT its first guess. Four further starting structures for DFT, on two of the sites, had a new bond between two of the vacancy's anions, or one anion moved into the empty site. Those gave no clearly lower form."]}, "run_times": {"this_property": ["The learned potential PET-OMat, relaxations of a supercell with a vacancy (69 atoms, 6 defect positions): 59 s on 16 vCPUs (Intel Xeon).", "r²SCAN+rVV10 relaxation in a fixed cell, 16 runs (4 k-points): from 77 s (69 atoms, 7 steps) to 5.3 min (69 atoms, 17 steps) on 16 vCPUs, summing to 48 min.", "r²SCAN+rVV10 relaxation in a fixed cell, 3 runs (69 atoms, 4 k-points): from 6 s (9 steps) to 7 s (12 steps) on one H100 GPU, summing to 19 s.", "r²SCAN+rVV10 single point, 23 runs: from 44 s (69 atoms, 4 k-points, spin-polarised) to 2.9 min (70 atoms, 24 k-points) on 16 vCPUs, summing to 38 min.", "r²SCAN+rVV10 single point, 20 runs (69 atoms, 4 k-points): from 66 s to 7.3 min on 4 vCPUs, summing to 69 min.", "r²SCAN+rVV10 single point, 2 runs (69 atoms): 5 s (4 k-points, spin-polarised) and 6 s (24 k-points) on one H100 GPU.", "r²SCAN+rVV10 single point, 2 runs (10 atoms): 21 s (28 k-points) and 46 s (168 k-points) on 4 vCPUs.", "Together these used 28 vCPU-hours and 31 s of an H100.", "Its runs, timed or not, include those on the perfect crystal, but not any shared ones behind its element's energy."]}}